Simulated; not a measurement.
{"formula": "CuAlTe2", "space_group": "I-42d", "property": "relaxed structure and ground state", "method": {"name": "optB86b-vdW", "program": "VASP 6.6.1", "in_general": "The crystal is relaxed with density functional theory in VASP, a plane-wave PAW code, using optB86b-vdW, a nonlocal van der Waals functional, with spin. DFT starts from a learned potential's guess (PET-MAD or PET-OMat) where that lies near the starting structure, and from the starting structure too where the guess goes far. A few collinear magnetic orders are tried wherever a moment survives, and the relaxation keeps the starting symmetry unless such an order lowers it. All this is at 0 K, for perfectly ordered crystals, without zero-point energy, spin–orbit coupling or a Hubbard U. VASP gives the energies, forces and stresses, and our own optimiser moves the atoms and the cell, with the stress corrected for the finite cutoff.", "caveats": ["Spin–orbit coupling, which is left out, may narrow this gap. In our tests on 257 tellurides, pooled over methods from PBE and r²SCAN to hybrids and G₀W₀, it took 0.2 eV off the gap in the median, and up to 0.6."]}, "structure": {"cell": {"a": 6.058, "c": 12.024}, "sites": [["Cu", "4a", 0, 0, 0], ["Al", "4b", 0, 0, 0.5], ["Te", "8d", 0.2403, 0.25, 0.125]], "relaxed_in": "optB86b-vdW", "starting_structure": "a calculated one from the Materials Project", "before_relaxation": {"space_group": "I-42d", "cell": {"a": 6.035, "c": 12.012}, "sites": [["Cu", "4a", 0, 0, 0], ["Al", "4b", 0, 0, 0.5], ["Te", "8d", 0.2416, 0.25, 0.125]]}}, "values": {"volume_Å3_per_atom": 27.58, "density_g_per_cm3": 5.2, "formation_energy_eV_per_atom": -0.31, "band_gap_eV": 1.09, "least_direct_gap_eV": 1.09, "magnetic_order": "none"}, "measured": ["Measured at an unlisted temperature: a = 5.976 Å and c = 11.804 Å (Hahn et al., Zeitschrift für anorganische und allgemeine Chemie 271, 153, 1953; COD 1542203). The relaxed volume is 4.7% larger. Only the cell is compared, since that entry's coordinates are uncertain."], "notes_on_the_results": {"notes": ["Relaxed CuAlTe₂: space group I-42d, 8 atoms in the primitive cell, 27.58 Å³ per atom, 5.20 g/cm³", "Neighbours: Cu has 4 Te at 2.58 Å [CuTe₄ tetrahedron]. Al has 4 Te at 2.65 Å [AlTe₄ tetrahedron]. Te has 2 Cu at 2.58 Å and 2 Al at 2.65 Å.", "Formation energy: −0.310 eV per atom, from fcc Cu (space group Fm-3m), fcc Al (space group Fm-3m) and trigonal Te (space group P3_121).", "Magnetism: no moments survive from a start with parallel spins.", "Band gap (optB86b-vdW): 1.09 eV, direct, at Γ. Spin–orbit coupling, which is left out, may narrow this gap. In our tests on 257 tellurides, pooled over methods from PBE and r²SCAN to hybrids and G₀W₀, it took 0.2 eV off the gap in the median, and up to 0.6."]}, "run_times": {"this_calculation": ["VASP, optB86b-vdW single point, 2 runs (8 atoms): 18 s (5×5×5 k-mesh) and 20 s (3×3×3 k-mesh, spin-polarised, light settings) on 16 vCPUs.", "The learned potential PET-OMat, finite-difference Hessian to precondition DFT's relaxation (8 atoms): 11 s on 4 vCPUs (Intel Xeon).", "VASP, optB86b-vdW relaxation (8 atoms, 3×3×3 k-mesh, 3 steps): 35 s on 16 vCPUs (AMD EPYC).", "VASP, optB86b-vdW single point with band energies (8 atoms, 75 k-points, bands at 69 k-points): 51 s on 16 vCPUs (AMD EPYC).", "Together these used 34 vCPU-minutes."]}}